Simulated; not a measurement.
{"formula": "CuGa6Sb7Te8Cl24", "space_group": "P-1", "property": "Mössbauer parameters", "of": {"nucleus": "121Sb"}, "method": {"name": "r²SCAN+rVV10", "program": "dft", "known_error": "In our tests its isomer shifts missed 16 measured ones by 0.5 mm/s on average, and its quadrupole couplings missed 83 measured ones of various elements, three of them Sb's, by 10% in the median."}, "notes": ["The parameters are for atoms at rest. Velocities are for the γ ray of 37.13 keV. The coupling is eQVzz, for the ground level's tabulated quadrupole moment Q of −543 mb (Stone, IAEA, INDC(NDS)-0833, 2021). A site's number counts its element's sites in the structure's order.", "The isomer shift is against InSb, from the density at the nucleus by a straight line that is fitted to the measured shifts of 16 sites. In our tests that line put InSb itself at +0.47 mm/s, and not at zero. How well it ranks similar crystals hasn't been tested.", "Spin–orbit coupling is left out, which can move the gradients at and beside Sb and Te. In our tests it moved some heavy elements' by next to nothing, and Bi's in Bi₂Se₃ by over half.", "The remaining notes are on the crystal's structure and ground state.", "r²SCAN+rVV10 puts Cu's and Ag's filled d levels too high, so such a compound's gap is typically 1 to 2 eV too narrow, and can close.", "With spin–orbit coupling a gap in r²SCAN+rVV10 is usually too narrow, so it needn't be nearer the real one than the gap without."], "caution": "The crystal's structure or ground state is in some doubt; see the notes after the results.", "structure": {"cell": {"a": 11.68, "b": 11.967, "c": 12.315, "alpha": 112.16, "beta": 111.46, "gamma": 100.39}, "sites": [["Cu", "1a", 0, 0, 0], ["Ga", "2i", 0.0235, 0.7119, 0.798], ["Ga", "2i", 0.0807, 0.7833, 0.3932], ["Ga", "2i", 0.3762, 0.1659, 0.2416], ["Sb", "1e", 0.5, 0.5, 0], ["Sb", "2i", 0.2914, 0.1942, 0.6329], ["Sb", "2i", 0.352, 0.7761, 0.0945], ["Sb", "2i", 0.3564, 0.5377, 0.2573], ["Te", "2i", 0.2387, 0.5013, 0.9903], ["Te", "2i", 0.3922, 0.209, 0.8902], ["Te", "2i", 0.3925, 0.4688, 0.7223], ["Te", "2i", 0.4639, 0.8162, 0.3667], ["Cl", "2i", 0.0224, 0.1058, 0.6825], ["Cl", "2i", 0.0301, 0.7047, 0.9746], ["Cl", "2i", 0.0402, 0.325, 0.5562], ["Cl", "2i", 0.0515, 0.9184, 0.8433], ["Cl", "2i", 0.1197, 0.6537, 0.2412], ["Cl", "2i", 0.1593, 0.4199, 0.3799], ["Cl", "2i", 0.2019, 0.6889, 0.7877], ["Cl", "2i", 0.2432, 0.2273, 0.1161], ["Cl", "2i", 0.2748, 0.9104, 0.5696], ["Cl", "2i", 0.2656, 0.0333, 0.2814], ["Cl", "2i", 0.4836, 0.6554, 0.5734], ["Cl", "2i", 0.4754, 0.0737, 0.1365]], "relaxed_in": "r²SCAN+rVV10", "starting_structure": "a calculated one from the Materials Project"}, "values": {"sites": {"Sb1": {"isomer_shift_mm_per_s": -6.38, "quadrupole_coupling_mm_per_s": 0.81, "Vzz_1e21_V_per_m2": -1.84, "asymmetry": 0.78, "Vzz_axis": "towards a neighbouring Te"}, "Sb2": {"isomer_shift_mm_per_s": -5.49, "quadrupole_coupling_mm_per_s": 7.12, "Vzz_1e21_V_per_m2": -16.3, "asymmetry": 0.34, "Vzz_axis": "at 47° to its shortest bond (to Te)"}, "Sb3": {"isomer_shift_mm_per_s": -6.08, "quadrupole_coupling_mm_per_s": 6.37, "Vzz_1e21_V_per_m2": -14.5, "asymmetry": 0.2, "Vzz_axis": "at 50° to its shortest bond (to Te)"}, "Sb4": {"isomer_shift_mm_per_s": -5.98, "quadrupole_coupling_mm_per_s": 6.61, "Vzz_1e21_V_per_m2": -15.1, "asymmetry": 0.39, "Vzz_axis": "at 44° to its shortest bond (to Te)"}}, "mean_isomer_shift_mm_per_s": -5.92}, "ground_state": {"method": "r²SCAN+rVV10", "program": "dft", "energy_above_hull_meV_per_atom": 0, "magnetic_order": "none"}, "notes_on_the_results": {"notes": ["By Löwdin's projections, Sb2's valence shell holds 1.90 s and 2.59 p electrons, of which the p orbital along the axis of Vzz holds 0.99 electrons, and the two across it 0.80 each on average; Sb3's valence shell holds 1.91 s and 2.56 p electrons, of which the p orbital along the axis of Vzz holds 0.96 electrons, and the two across it 0.80 each on average; Sb4's valence shell holds 1.90 s and 2.57 p electrons, of which the p orbital along the axis of Vzz holds 0.97 electrons, and the two across it 0.80 each on average. These counts move charge from anions to cations, so they compare only between sites with like neighbours, and to about 0.03 electron. In our tests an imbalance of under 0.2 electron followed the gradient poorly. In a few test crystals an s electron was worth about −19 mm/s of shift, and a p electron +1.", "The remaining notes are on the crystal's structure and ground state.", "The ground state's band edges weren't searched for again with spin–orbit coupling, so its gap with that may be too wide."]}, "run_times": {"this_property": ["r²SCAN+rVV10 single point with electric field gradients (46 atoms, 36 k-points): 90 s on 16 vCPUs (Intel Xeon).", "r²SCAN+rVV10 single point (46 atoms, 36 k-points): 3.7 min on 16 vCPUs (Intel Xeon).", "Together these used 83 vCPU-minutes."]}}